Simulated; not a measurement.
{"formula": "K3Na(SO4)2", "space_group": "P-3m1", "property": "effective masses", "method": {"name": "r²SCAN without spin–orbit coupling or phonons, as the bare bands' conductivity masses, averaged over each edge's carriers at 300 K", "program": "The DFT code and BoltzTraP2 26.3.1", "known_error": "We have no test on bands as narrow as its holes', whose masses depend strongly on the functional, and whose real carriers often hop as small polarons, while in our tests the electrons' masses of 12 semiconductors were 8% off HSE06's."}, "notes": ["A carrier's mass is the harmonic mean over directions.", "The distance to the next band is the least at one k-point, among the states within 0.1 eV of the edge.", "The remaining notes are on the crystal's structure and ground state.", "The gap in r²SCAN is typically 20 to 30% too narrow, by our tests."], "values": {"electron_mass_mₑ": 0.52, "electron_masses_by_direction_mₑ": {"in the ab plane": 0.53, "along c": 0.51}, "electron_density_of_states_mass_mₑ": 0.51, "effective_density_of_conduction_states_at_300_K_per_cm3": 9.3e+18, "conduction_bottom_at": "Γ", "distance_to_the_next_conduction_band_eV": 2.11, "hole_mass_mₑ": 7.1, "hole_masses_by_direction_mₑ": {"in the ab plane": 8.3, "along c": 5.5}, "hole_density_of_states_mass_mₑ": 21, "effective_density_of_valence_states_at_300_K_per_cm3": 2.5e+21, "valence_top_at": "A", "distance_to_the_next_valence_band_eV": 0.0}, "structure": {"cell": {"a": 5.661, "c": 7.289}, "sites": [["K", "1a", 0, 0, 0], ["K", "2d", "1/3", "2/3", 0.3257], ["Na", "1b", 0, 0, 0.5], ["S", "2d", "1/3", "2/3", 0.7682], ["O", "2d", "1/3", "2/3", 0.9689], ["O", "6i", 0.191, 0.809, 0.6961]], "relaxed_in": "r²SCAN", "starting_structure": "a measured one from the Crystallography Open Database"}, "ground_state": {"method": "r²SCAN", "program": "dft", "energy_above_hull_meV_per_atom": 0, "magnetic_order": "none"}, "notes_on_the_results": {"notes": ["Two bands meet at the valence top."]}, "run_times": {"this_property": ["r²SCAN single point with band energies (14 atoms, 4×4×4 k-mesh, bands at 38 k-points): 10 s on 4 vCPUs (AMD EPYC).", "r²SCAN single point with band energies, 4 runs (14 atoms, 4×4×4 k-mesh): from 8 s (bands at 229 k-points) to 15 s (bands at 320 k-points) on 16 vCPUs (AMD EPYC), summing to 41 s.", "BoltzTraP2, band interpolation and Boltzmann transport (14 atoms, 7 bands, 454 irreducible k-points): 8 s on 4 vCPUs (Intel Xeon).", "Together these used 12 vCPU-minutes."]}}